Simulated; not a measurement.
{"formula": "ZnInGaO4", "space_group": "R3m", "property": "point defect", "of": {"defect": "Sb on Ga's site"}, "method": {"name": "r²SCAN supercell at one k-point, searched from several starting structures in PBEsol, corrected for its size, and set against HSE06's band edges, with the energies of the states that are stable or nearly so from a larger supercell of 175 atoms", "program": "VASP 6.6.1, with our DFT code for the band edges and the permittivity, and pydefect 0.10.1 for the correction", "known_error": "This sort of defect wasn't checked systematically, but donors' levels deeper than 0.1 eV were 0.4 eV from measured ones on average, and anion vacancies' 0.6 eV; formation energies were 0.5 eV off for Schottky and Frenkel pairs, nearly all in halides, and a like calculation of neutral oxygen vacancies was 0.8 eV off; those tests had no larger supercell."}, "notes": ["Charges from +2 to 0 were calculated, in a supercell of 63 atoms whose images lie 9.9 Å apart. There, at one mean-value k-point, away from Γ, VASP relaxed eleven defect structures with PBEsol, and then, with r²SCAN, the best at each charge that the defect held. A relaxation stops, often at its first step in the second functional, once it is predicted to gain under 4 meV more in the first or 8 meV in the second, and that gain is counted. One that runs out of steps may have up to 50 meV left. The size correction (after Kumagai and Oba) uses a static permittivity of 9.4 to 13.0 by axis.", "The remaining notes are on the crystal's structure and ground state.", "The gap of an oxide of Zn, Cd, In or tetravalent Sn in r²SCAN is often half the real one."], "caution": "Some of these results are doubtful; see the notes after them.", "structure": {"cell": {"a": 3.311, "c": 25.764}, "sites": [["Zn", "3a", 0, 0, 0], ["In", "3a", 0, 0, 0.2157], ["Ga", "3a", 0, 0, 0.4316], ["O", "3a", 0, 0, 0.0977], ["O", "3a", 0, 0, 0.3553], ["O", "3a", 0, 0, 0.5074], ["O", "3a", 0, 0, 0.9235]], "relaxed_in": "r²SCAN", "starting_structure": "a calculated one from the Materials Project"}, "values": {"host_band_gap_eV": 3.01, "stable_charges": null, "transition_levels": [{"charges": "+2/+1", "above_valence_band_eV": null, "below_conduction_band_eV": null}, {"charges": "+1/0", "above_valence_band_eV": null, "below_conduction_band_eV": null}], "formation_energy_with_fermi_level_at_valence_band_top_eV": {"+2": -3.37, "+1": null, "0": 1.79}, "formation_energy_with_fermi_level_in_mid_gap_eV": null, "growth_for_these_energies": {"favours_the_defect": "most", "chemical_potentials_from_elements_at_0_K_eV": {"Sb": -0.29, "Ga": -2.15}, "in_equilibrium_with": ["the phases into which the crystal would decompose, in its place", "solid ZnGa₂O₄ from the Materials Project", "solid ZnSb₂O₄ from the Materials Project"]}, "unpaired_electrons": {"+2": 0, "+1": 1, "0": 0}}, "ground_state": {"method": "r²SCAN", "program": "our DFT code", "energy_above_hull_meV_per_atom": 22, "magnetic_order": "none"}, "notes_on_the_results": {"notes": ["Aligned by the mean electrostatic potential, HSE06's valence-band top lies 0.96 eV below r²SCAN's, and its conduction-band bottom 0.29 eV above r²SCAN's, whose gap is 1.76 eV with the supercell's settings. Unless it is said below, a deep level stays put while those edges move, so its depth changes by that edge's shift.", "With r²SCAN, VASP also relaxed the states that are stable or nearly so in a larger supercell, of 175 atoms whose images lie 12.8 Å apart, and corrected them likewise. That changed their energies by 0.00 eV at +2, −0.02 eV at +1 with the electron trapped and −0.09 eV at 0. The results include those changes, while the structures, the relaxation that follows a capture and any other state's energy are the first cell's. Counting from the valence-band top, the first cell alone gave (+2/+1) at 2.19 eV; (+1/0) not settled. Not all of that is settled.", "The charges' crossing (+2/0) lies 2.58 eV above the valence-band top.", "At a charge of +2, it has 5 O at 1.92 to 1.96 Å, where Ga had 5 O at 1.91 to 1.97 Å. At a charge of 0, it has 5 O at 2.09 to 2.15 Å, where Ga had 5 O at 1.91 to 1.97 Å. At a charge of +1 the defect has the localised electron. 24% of its orbital is on one Sb, with 46% in all on five O nearby. The Sb's 5 bonds to O, of 1.92 to 1.96 Å, lengthen by 0.08 Å.", "These energies put the crystal 22 meV per atom above its competing phases of other formulas, which is within the functional's error, so it is taken as level with them, which narrows the chemical potentials' range or fixes them.", "The following capture's numbers are only for information, and aren't settled, since the energy of one of its two charges isn't. At a charge of +1 the defect can capture a hole from the valence-band top, which frees 2.17 eV. The atoms then move, by 1.0 amu^½ Å in mass-weighted distance, and give 0.81 eV to phonons, so the emission peaks at 1.36 eV. Of that relaxation, 0.32 eV is the correction for the cell's size, mostly for the ions' polarisation beyond it. The motion and its forces are only those within the cell. By the forces that set off that motion, the phonons' mean energy is 78 meV, and so the Huang–Rhys factor is 10. That makes the band 0.59 eV wide at half its height in the cold, and 0.62 eV at 300 K. The two states' parabolas cross 0.57 eV up, which is the classical barrier to capture without light. Any error in HSE06's gap passes into these energies.", "No run was made at a negative charge, since the search stops where PBEsol shows no level of the defect's own for more electrons, so such a state isn't ruled out.", "At a charge of +1 the electron is loosely trapped. In our tests such ones came out up to 1.1 eV deeper than in HSE06, so that charge's energy and levels aren't settled. That charge may be the lowest in mid-gap, so the energy there isn't settled.", "These numbers aren't settled, and are only for information. The charges that came out stable are +2, +1 and 0. With the Fermi level at the valence-band top, the formation energy came out at −1.20 eV at a charge of +1. A localised carrier's energy is from an orbital of the distorted cell without it, and moves with its band edge from r²SCAN to HSE06. Counted from the valence-band top, the runs put the level (+2/+1) at 2.17 eV and the level (+1/0) at 2.99 eV. In mid-gap the formation energy came out at −0.36 eV.", "O₂ is taken as no richer than at 1000 K and 1 bar, and all else is at 0 K. With the Fermi level less than 1.68 eV above the valence-band top its energy is below zero, so it would form until it had pushed the Fermi level back.", "Only the nearest neighbours are listed, so longer bonds may be left out. HSE06 often makes so wide a gap too narrow, by a few tenths of an eV or, in the widest, by over 2 eV, so levels may lie further from one edge or both than is given, and one just inside the true gap may be missed. The edges' error also passes into the formation energies of charged states, and of those with a shallow or localised carrier.", "No functional gave this defect settled charges or levels, so there are none to compare.", "Across a series of dopants on Ga's site in this crystal, r²SCAN and HSE06 agree on the trend of the levels that both give as values. Among 9 dopants, 36 pairs of those levels have the same charges and lie at least 5% of the gap apart in some functional, and both put 36 of these pairs in the same order. That leaves out any level that one of them doesn't settle, on which they may agree less. On whether a dopant can turn positive, negative, both or neither anywhere in the gap, they agree for 14 of the 14 whose stable charges both give. DD-RSH-CAM has too few of those levels to be compared."]}, "run_times": {"this_property": ["Our DFT code, r²SCAN single point (7 atoms, 121 k-points): 4 s on 4 vCPUs (AMD EPYC).", "Our DFT code, HSE06 single point with band energies (7 atoms, 121 k-points, bands at 3 k-points): 31 s on 16 vCPUs (AMD EPYC).", "Our DFT code, r²SCAN single point with band energies (7 atoms, 432 k-points, bands at 4 k-points): 5 s on 4 vCPUs (AMD EPYC).", "Our DFT code, r²SCAN DFPT Γ-point phonons, permittivity and Born charges with their ground state (7 atoms, 256 k-points, further k-points of its own for the field's response): 15 s on 16 vCPUs (AMD EPYC).", "pydefect, finite-size charge corrections, 17 runs: 1 to 4 s each on 4 vCPUs (AMD EPYC), summing to 35 s.", "Its runs, timed or not, include those on the perfect crystal, and any on an element, but not those behind its hull of competing phases."]}}